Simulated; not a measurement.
{"formula": "C6H8MnN2O4S", "space_group": "Cmcm", "property": "band gap and magnetic moments under pressure", "method": {"name": "r²SCAN+rVV10, from cells of slightly less and more volume with the shape and atoms relaxed, at 0 K", "program": "dft", "known_error": "In our tests of r²SCAN on nine mostly stiff crystals without moments, the gap's dE/d ln V was on average 1.0 eV from the measured one and its dE/dP 7 meV per GPa, though a soft crystal's error per GPa can be many times that, and those tests say nothing of a magnet's slopes."}, "notes": ["The remaining notes are on the crystal's structure and ground state.", "Without a U, the gap in r²SCAN+rVV10 of a compound with moments on an open d shell can be several times too narrow.", "r²SCAN+rVV10 can choose the wrong magnetic order, or give one to a crystal that really has none."], "caution": "Some of these results are doubtful; see the notes after them.", "structure": {"cell": {"a": 6.567, "b": 7.29, "c": 16.529}, "sites": [["N", "8f", 0, 0.2129, 0.1422], ["H", "16h", 0.1259, 0.2936, 0.1472], ["H", "16h", 0.1746, 0.4015, 0.5618], ["Mn", "4c", 0, 0.0282, 0.25], ["C", "8f", 0, 0.109, 0.0692], ["C", "16h", 0.1834, 0.054, 0.0346], ["O", "8f", 0, 0.242, 0.6779], ["O", "8g", 0.1804, 0.5143, 0.25], ["S", "4c", 0, 0.637, 0.25]], "relaxed_in": "r²SCAN+rVV10", "starting_structure": "a measured one from the Crystallography Open Database"}, "values": {"gap_slope_with_pressure_meV_per_GPa": null, "gap_slope_with_log_volume_eV": null, "least_direct_gap_slope_with_log_volume_eV": 5.62, "log_moment_slope_with_log_volume": -0.02, "hydrostatic_bulk_modulus_GPa": 26.7}, "ground_state": {"method": "r²SCAN+rVV10", "program": "dft", "energy_above_hull_meV_per_atom": 147, "band_gap_eV": 3.09, "magnetic_order": "antiferromagnetic"}, "notes_on_the_results": {"notes": ["With 2% less and more volume (steps of 0.02 in ln V), and the shape and atoms relaxed, in the same magnetic order, the pressure changes by +0.57 and −0.50 GPa, which is a bulk modulus of 26.7 GPa. Each 1% of volume changes a by 0.21%, b by 0.21% and c by 0.58%.", "The r²SCAN+rVV10 gap changes by −109 meV when squeezed and by +94 meV when stretched. Those make no single slope, as the bottom of the conduction bands moves to another k-point when stretched. The squeezed side alone gives a dE/d ln V of 5.47 eV and the stretched side 4.71, and neither counts as a result.", "The least direct gap changes by −110 meV when squeezed and by +115 meV when stretched, so its dE/d ln V is 5.62 eV and its dE/dP is −210.5 meV per GPa.", "The integral of the spin density's size, which is 0.23 μB per atom, changes by +0.04% when squeezed and by −0.03% when stretched, so d ln m/d ln V is −0.02.", "Its elastic constants didn't settle whether the structure is mechanically stable, and these results are for it with its symmetry kept."]}, "run_times": {"this_property": ["r²SCAN+rVV10 relaxation in a fixed cell, 9 runs (88 atoms, 56 k-points, spin-polarised): from 55 s (2 steps) to 3.2 min (10 steps) on 16 vCPUs (AMD EPYC), summing to 18 min.", "r²SCAN+rVV10 single point with band energies, 3 runs (88 atoms, 56 k-points, bands at 48 k-points, spin-polarised): 58 to 93 s each on 16 vCPUs (AMD EPYC), summing to 3.9 min.", "Together these used 5.9 vCPU-hours."]}}